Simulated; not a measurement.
{"formula": "SrAg2SnS4", "space_group": "I222", "property": "band gap under pressure", "method": {"name": "r²SCAN, from cells of slightly less and more volume with the shape and atoms relaxed, at 0 K", "program": "dft", "known_error": "In our tests of r²SCAN on nine mostly stiff crystals without moments, the gap's dE/d ln V was on average 1.0 eV from the measured one and its dE/dP 7 meV per GPa, though a soft crystal's error per GPa can be many times that."}, "notes": ["The slopes leave out spin–orbit coupling, which can change them.", "The remaining notes are on the crystal's structure and ground state.", "r²SCAN puts Cu's and Ag's filled d levels too high, so such a compound's gap is typically 0.6 to 1.1 eV too narrow, and can close."], "caution": "Some of these results are doubtful; see the notes after them.", "structure": {"cell": {"a": 6.9, "b": 7.125, "c": 7.824}, "sites": [["Ag", "4i", 0, 0, 0.3083], ["Sr", "2b", 0.5, 0, 0], ["Sn", "2d", 0, 0.5, 0], ["S", "8k", 0.202, 0.306, 0.8227]], "relaxed_in": "r²SCAN", "starting_structure": "a calculated one, made by putting other elements into a structure from the Materials Project or the Crystallography Open Database and relaxing it with the learned potential PET-OMat"}, "values": {"gap_slope_with_pressure_meV_per_GPa": null, "gap_slope_with_log_volume_eV": null, "least_direct_gap_slope_with_log_volume_eV": 1.54, "hydrostatic_bulk_modulus_GPa": 39.1}, "ground_state": {"method": "r²SCAN", "program": "dft", "energy_above_hull_meV_per_atom": 0, "band_gap_eV": 0.57, "band_gap_with_spin_orbit_eV": 0.57, "magnetic_order": "none"}, "notes_on_the_results": {"notes": ["With 2% less and more volume (steps of 0.02 in ln V), and the shape and atoms relaxed, the pressure changes by +0.84 and −0.73 GPa, which is a bulk modulus of 39.1 GPa. Each 1% of volume changes a by 0.05%, b by 0.54% and c by 0.41%.", "The r²SCAN gap changes by −33 meV when squeezed and by +42 meV when stretched. Those make no single slope. The squeezed side alone gives a dE/d ln V of 1.66 eV and the stretched side 2.12, and neither counts as a result.", "The least direct gap changes by −27 meV when squeezed and by +35 meV when stretched, so its dE/d ln V is 1.54 eV and its dE/dP is −39.4 meV per GPa."]}, "run_times": {"this_property": ["r²SCAN relaxation in a fixed cell, 6 runs (8 atoms, 192 k-points): from 8 s (1 step) to 20 s (5 steps) on 16 vCPUs (AMD EPYC), summing to 81 s.", "r²SCAN single point with band energies, 3 runs (8 atoms, 5×5×5 k-mesh, bands at 43 k-points): 14 to 15 s each on 4 vCPUs (AMD EPYC), summing to 44 s.", "Together these used 25 vCPU-minutes."]}}